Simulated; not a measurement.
{"formula": "SrCu2O3", "space_group": "Cmmm", "property": "barrier to an ion's migration", "of": {"ion": "Sr", "charge": 2, "mechanism": "vacancy", "path": "the easiest"}, "method": {"name": "r²SCAN in a supercell, on paths from nudged elastic bands in the learned potential PET-OMat", "program": "The DFT code, with UPET 0.3.1 and ASE 3.30 for the paths", "known_error": ""}, "notes": ["The barrier is the least energy, above the lowest form of one isolated vacancy, at which the hops that were found join into an endless path. The energy to make the vacancy, its binding to other defects, and zero-point motion are left out.", "The supercell has 96 atoms and repeats every 10.5 Å, with the crystal's lattice held. The vacancy is made by removing Sr²⁺, against a uniform background charge, so no polaron goes with it.", "The potential's own figures and the size corrections come from structures that the learned potential PET-OMat relaxed and DFT didn't. The potential was trained on PBE, and has no notion of charge.", "Each energy has its own size correction, for the strain between the defect and its periodic copies, which the potential finds in a cell of 288 atoms. By a sum over point charges, the charge's interaction with its copies makes the barrier too high by about 0.7 eV divided by the static permittivity, which wasn't calculated.", "The search follows a limited number of forms and hops, and can miss a lower path.", "Fixed settings of the search for hops, unless a run says otherwise: BFGS relaxes the defect's forms to 0.015 eV/Å or for 150 steps, whichever comes first. Each hop is first relaxed halfway along, in up to 5 of the roomiest ways past the atoms in between. Only hops that may bear on a barrier, and a few more, get a band, by one of those ways. Another way gets one only if its middle lies below that band's top, so a lower way can be missed. A band starts with 5 to 9 images between its ends, and has springs of 1 eV/Å² and the improved tangent. FIRE moves it to 0.3 eV/Å or for 25 steps, and then, with its top image climbing and looser limits for the others, to 0.04 eV/Å or for 80 steps. A band that passes a resting place is split there. A top image that hasn't settled is then moved on its own, by BFGS. A hop is given up if its ends relax to other places, if over 0.12 eV/Å is left on its top image, or if an atom jumps over 2.2 Å between images. In a larger cell BFGS relaxes each form and saddle to 0.01 eV/Å or for 110 steps, with a saddle kept from moving along its unstable mode, or along its band if none is found. It counts as lost there if its fastest atom's distance to one of its 4 nearest neighbours changes by over 0.3 Å. Any band still running 120 minutes into the search is stopped, and so is any relaxation at 180 minutes.", "Fixed settings of the denser bands in PET-OMat: up to 12 hops that still have no saddle, and may decide the easiest path or the barrier that was asked for, get such bands from two starts, and keep the lower. Those have 7 to 35 images between their ends, whatever number the run has set, and springs of 5 eV/Å². FIRE moves them whole for up to 250 steps, and only then do their top images climb, by BFGS. They are given up 220 minutes into the search, and in this potential the search's other two limits on time are 180 minutes longer than usual.", "Fixed settings of DFT's correction of a hop: it takes up to 10 quasi-Newton steps, which start from the potential's force constants and move no atom over 0.2 Å. They end once the next is predicted to change the energy by under 0.02 eV, or 0.06 after the last that is allowed, and that change is added. A saddle whose first forces reach 0.15 eV/Å (rms) is also tested by a step off it, if any step is left.", "The remaining notes are on the crystal's structure and ground state.", "The measured crystal that matches it was made under high pressure, and may be only metastable at normal pressure.", "r²SCAN can choose the wrong magnetic order, or give one to a crystal that really has none."], "caution": "Some of these results are doubtful; see the notes after them.", "structure": {"cell": {"a": 3.92, "b": 11.526, "c": 3.504}, "sites": [["Sr", "2a", 0, 0, 0], ["Cu", "4j", 0, 0.3347, 0.5], ["O", "2c", 0.5, 0, 0.5], ["O", "4j", 0, 0.1703, 0.5]], "relaxed_in": "r²SCAN", "starting_structure": "a calculated one from the Materials Project"}, "values": {"barrier_eV": 2.46, "path_crosses_the_crystal": "along a", "hops_calculated_in_DFT": [{"between": "two Sr sites", "length_Å": 3.92, "direction": "along a", "saddle_above_the_lowest_form_eV": 2.46}], "neighbours_of_the_moving_ion": {"at_the_limiting_saddle": "2 O at 2.35 Å and 2 Cu at 2.67 Å", "nearest_other_atom_there": "O at 2.90 Å", "nearest_O_there_had_they_not_moved": "1.95 Å", "nearest_O_when_it_is_on_its_lattice_site": "8 at 2.63 Å"}, "size_correction_in_the_barrier_eV": -0.12, "by_the_learned_potential_alone": {"barrier_eV": 2.15, "energies_along_the_limiting_hop_without_size_correction_eV": [0.0, 0.51, 1.54, 2.16, 2.27, 2.15, 1.52, 0.5, 0.0], "limiting_hop_bows_by_Å": 1.1}}, "ground_state": {"method": "r²SCAN", "program": "dft", "energy_above_hull_meV_per_atom": 8, "magnetic_order": "antiferromagnetic"}, "notes_on_the_results": {"notes": ["The supercell's net moment is 0.0 μB with the vacancy at rest, and 0.0 at the saddle. Each was started from one pattern of spins, and other states of the spins or orbitals, which weren't searched, could shift the barrier.", "On the potential's vacancy and saddle, r²SCAN found forces of 0.18 eV/Å (rms). Relaxing them in r²SCAN moved atoms by up to 0.25 Å. That took 2 steps for the vacancy and 4 steps for the saddle.", "Of 4 candidate hops, the potential has a finished band for 3. With no correction for the cell's size, it has the limiting hop's top at 2.27 eV. The lowest hops that this calculation left to the potential are one of 3.50 Å along c, with its top at 2.82 eV; one of 6.09 Å along ⟨110⟩, at 3.24 eV. Those with no finished band include one of 5.26 Å along ⟨101⟩, whose roughly relaxed middle lies at 4.83 eV.", "By the potential alone, on structures that it relaxed and with its size corrections, joining hops into one network in the ac plane takes 0.47 eV more than its own easiest path.", "Joining hops into one network in all three directions takes 3.75 eV, by a calculation that rests partly on structures which only the potential relaxed. The search tries no hop longer than 6.3 Å, and the 3.75 eV hop is nearly that long, so it may have missed a lower path.", "To the potential this lattice is squeezed, with a mean pressure of 3.6 GPa, which can shift its own values. PET-OMat takes no spins as input, and learned mostly from parallel ones.", "In the supercell the potential has 2.27 eV for the saddle that limits its own easiest path, and on the same structures, with no atom moved, a second potential, MACE-MPA-0, has 1.92 eV.", "The remaining notes are on the crystal's structure and ground state.", "The crystal's relaxation began in space group Pmmn with 12 atoms in the primitive cell, and ended within 0.03 Å of the higher symmetry of space group Cmmm.", "Without a U, the gap in r²SCAN of a compound with moments on an open d shell can be several times too narrow."]}, "run_times": {"this_property": ["The learned potential PET-OMat, relaxations and nudged elastic bands for a vacancy's hops, then single points of the smaller cell in MACE-MPA-0 (95 atoms, at least 3 paths, minima and saddles relaxed again with 287 atoms): 3.5 min on 16 vCPUs (AMD EPYC).", "The learned potential PET-OMat, finite-difference Hessian to precondition DFT's steps, 2 runs (95 atoms): 97 s to 1.7 min each on 4 vCPUs (AMD EPYC).", "r²SCAN single point, 9 runs (95 atoms, 1 k-point, spin-polarised, charged cell): 22 to 28 s each on 16 vCPUs (AMD EPYC), summing to 3.7 min.", "Together these used 2.1 vCPU-hours."]}}